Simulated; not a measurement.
{"formula": "Nd2CuO4", "space_group": "I4/mmm", "property": "relaxed structure and ground state", "method": {"name": "PBE0", "program": "our DFT code", "in_general": "The crystal is relaxed with density functional theory in our DFT code, a plane-wave PAW code, using PBE0, a hybrid functional with a quarter of exact exchange, with spin. DFT starts from a learned potential's guess (PET-MAD or PET-OMat) where that lies near the starting structure, and from the starting structure too where the guess goes far. A few collinear magnetic orders are tried wherever a moment survives, and the relaxation keeps the starting symmetry unless such an order lowers it. All this is at 0 K, for perfectly ordered crystals, without zero-point energy, spin–orbit coupling, a Hubbard U or long-range dispersion forces. Here r²SCAN relaxes each crystal first and searches its magnetic orders. PBE0 then relaxes it again on a coarser k-mesh, and its energy is corrected to the usual mesh by the change that r²SCAN shows between the two. In HSE06, where we tested it, that leaves an error of about 2 meV per atom in an insulator, and up to 20 in a metal. Where both functionals give a crystal no moments and a gap of over 0.15 eV, and r²SCAN shows that the coarser mesh displaces its structure, that is corrected in the same way.", "caveats": ["Holding 4f in the core can leave false steps in formation energy against La and Lu, which keep it in the valence. We haven't measured them in PBE0. A frozen 4f shell overstates the lanthanides' contraction. In our r²SCAN tests against measured cells, insulators' volumes were typically 2% too large with Pr or Nd and 1 to 2% too small with Dy to Tm, against 0.5% too large with Y, La or Lu.", "Our PAW files hold the 4f electrons of Nd in the core, as those of a trivalent ion, so its 4f moments and levels are left out unless a method treats that shell by name."]}, "notes": ["Nd is calculated as trivalent, with its 4f electrons held in the core, so their moment and levels are left out. Its PAW file is pslibrary's, regenerated by Quantum ESPRESSO 7.5's atomic code with an added f projector that was set by agreement with VASP.", "Holding 4f in the core can leave false steps in formation energy against La and Lu, which keep it in the valence. We haven't measured them in PBE0. A frozen 4f shell overstates the lanthanides' contraction. In our r²SCAN tests against measured cells, insulators' volumes were typically 2% too large with Pr or Nd and 1 to 2% too small with Dy to Tm, against 0.5% too large with Y, La or Lu."], "structure": {"cell": {"a": 3.95, "c": 12.23}, "sites": [["Nd", "4e", 0, 0, 0.3508], ["Cu", "2a", 0, 0, 0], ["O", "4c", 0, 0.5, 0], ["O", "4d", 0, 0.5, 0.25]], "relaxed_in": "PBE0", "starting_structure": "a measured one from the Crystallography Open Database", "before_relaxation": {"space_group": "I4/mmm", "cell": {"a": 3.949, "c": 12.187}, "sites": [["Nd", "4e", 0, 0, 0.3511], ["Cu", "2a", 0, 0, 0], ["O", "4c", 0, 0.5, 0], ["O", "4d", 0, 0.5, 0.25]]}}, "values": {"volume_Å3_per_atom": 13.63, "density_g_per_cm3": 7.24, "formation_energy_eV_per_atom": -2.705, "band_gap_eV": 3.09, "least_direct_gap_eV": 3.55, "magnetic_order_without_4f_moments": "antiferromagnetic", "net_spin_moment_without_4f_moments_μB_per_formula_unit": 0.0, "largest_atomic_spin_moment_without_4f_moments_μB": 0.66}, "measured": ["Measured at 293 K: a = 3.949 Å and c = 12.187 Å (Makarova et al., Acta Crystallographica B, 1996; COD 2101454). The relaxed volume is 0.4% larger. In the measured cell, the relaxed fractional coordinates put every atom within 0.01 Å of its measured place."], "notes_on_the_results": {"notes": ["Relaxed Nd₂CuO₄: space group I4/mmm, 7 atoms in the primitive cell, 13.63 Å³ per atom, 7.24 g/cm³", "Neighbours: Nd has 8 O (4 at 2.33 and 4 at 2.69 Å) [NdO₈ cube]. Cu has 4 O at 1.98 Å [CuO₄ square]. O1 has 2 Cu at 1.98 Å (180° apart) and 4 Nd at 2.69 Å. O2 has 4 Nd at 2.33 Å. The shortest Nd–Cu distance is 3.34 Å, Nd–Nd 3.65 Å and Cu–Cu 3.95 Å.", "Formation energy: −2.705 eV per atom, from double hcp Nd (space group P6_3/mmc), fcc Cu (space group Fm-3m) and O₂ molecules.", "Magnetism: antiferromagnetic, with no net moment. Spins are opposed in all of the Cu–Cu pairs at 3.95 Å and in none at 5.59 Å. The spins form alternating (110) layers, 2.8 Å apart. The pairs that O bridges at over 140° are Cu–O–Cu at 3.95 Å (180°), all opposed. The moments within atomic spheres, whose radii are about 0.4 of each atom's shortest bond and so grow with it, are Cu ±0.66 μB. Nd's 4f moment is left out, since its 4f electrons are held in the core. r²SCAN searched the magnetic orders from five collinear starts, and its best with opposed spins was then relaxed in PBE0, as were parallel spins. In PBE0 it lies 377 meV per Cu below them. Only one of the two has a gap, so they may differ in the state of their orbitals and not just in the coupling of their spins. Their moments differ in size, with 0.36 μB on an atom of Cu for parallel spins and 0.66 for opposed, so they may differ in their spin state too. So that difference isn't given as the energy between orders. In r²SCAN itself, the best order with opposed spins lies 44 meV per Cu below parallel spins.", "r²SCAN had relaxed the crystal to 13.67 Å³ per atom.", "Band gap (PBE0): 3.09 eV, indirect. The least direct gap is 3.55 eV. That is in the zone of the magnetic cell, which is twice as large as the crystal's primitive cell and folds its bands. On this structure r²SCAN's gap is 0.26 eV, and its least direct gap is 0.82 eV."]}, "run_times": {"this_calculation": ["Our DFT code, r²SCAN single point, 12 runs: from 7 s (7 atoms, 288 k-points, light settings) to 50 s (14 atoms, 128 k-points, spin-polarised, light settings) on 4 vCPUs, summing to 5.8 min.", "Our DFT code, r²SCAN single point, 9 runs (14 atoms, spin-polarised): from 8 s to 1.9 min (both of those: 200 k-points) on 16 vCPUs, summing to 7.6 min.", "Our DFT code, r²SCAN relaxation, 4 runs (spin-polarised): from 78 s to 5.1 min (both of those: 7 atoms, 400 k-points, 7 steps) on 16 vCPUs (Intel Xeon), summing to 12 min.", "Our DFT code, r²SCAN relaxation, with its SCF unconverged (7 atoms, 400 k-points, spin-polarised): 66 s on 16 vCPUs (Intel Xeon).", "Our DFT code, PBE0 single point, 9 runs: from 38 s (7 atoms, 128 k-points) to 3.8 min (14 atoms, 64 k-points, spin-polarised) on 16 vCPUs, summing to 24 min.", "Our DFT code, PBEsol+U single point, 3 runs (14 atoms, 3×3×3 k-mesh, spin-polarised): 6 to 10 s each on 4 vCPUs (AMD EPYC), summing to 23 s.", "Our DFT code, PBEsol+U search for the lowest filling of the orbitals (14 atoms, 3×3×3 k-mesh, spin-polarised, light settings): 10 s on 4 vCPUs (AMD EPYC).", "Our DFT code, PBE0 relaxation, 2 runs (14 atoms, 64 k-points, spin-polarised, 4 steps): 6.9 to 8.8 min each on 16 vCPUs.", "Our DFT code, r²SCAN single point with band energies, 3 runs (14 atoms, 200 k-points, spin-polarised): from 13 s (bands at 68 k-points) to 32 s (bands at 61 k-points) on 16 vCPUs, summing to 61 s.", "Our DFT code, PBE0 single point with band energies (14 atoms, 36 k-points, bands at 7 k-points, spin-polarised): 4.0 min on 16 vCPUs (Intel Xeon).", "Together these used 18 vCPU-hours."]}}